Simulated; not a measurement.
{"formula": "Sr2Zn2As3", "space_group": "C2/m", "property": "point defect", "of": {"defect": "Sn on As's site", "site": ["As", "4i", 0.4252, 0, 0.3751]}, "method": {"name": "r²SCAN supercell at one k-point, searched from several starting structures in PBEsol, corrected for its size, and set against HSE06's band edges", "program": "VASP 6.6.1, with our DFT code for the band edges and the permittivity, and pydefect 0.10.1 for the correction", "known_error": "Twenty-four acceptors' levels were 0.26 eV from measured ones on average, and mostly too deep; formation energies were 0.5 eV off for Schottky and Frenkel pairs, nearly all in halides, and a like calculation of neutral oxygen vacancies was 0.8 eV off."}, "caution": "Some of these results are doubtful; see the notes after them.", "values": {"host_band_gap_eV": 0.65, "stable_charges": [1, 0, -1], "transition_levels": [{"charges": "+1/0", "above_valence_band_eV": 0.15, "below_conduction_band_eV": 0.5}, {"charges": "0/-1", "above_valence_band_eV": 0.54, "below_conduction_band_eV": 0.12}], "formation_energy_with_fermi_level_at_valence_band_top_eV": {"+1": 1.26, "0": 1.41, "-1": 1.94}, "formation_energy_with_fermi_level_in_mid_gap_eV": 1.41, "growth_for_these_energies": {"favours_the_defect": "most", "chemical_potentials_from_elements_at_0_K_eV": {"Sn": -0.38, "As": -0.34}, "in_equilibrium_with": ["solid Sr₂ZnAs₂ (structure by analogy)", "solid SrZn₂As₂ from the Materials Project", "solid Sr₅Sn₂As₆ from the Materials Project"]}, "unpaired_electrons": {"+1": 0, "0": 1, "-1": 0}}, "structure": {"cell": {"a": 16.28, "b": 4.28, "c": 11.967, "beta": 126.31}, "sites": [["Sr", "4i", 0.1069, 0, 0.4505], ["Sr", "4i", 0.2337, 0, 0.8369], ["Zn", "4i", 0.0879, 0, 0.1493], ["Zn", "4i", 0.4618, 0, 0.187], ["As", "4i", 0.109, 0, 0.9563], ["As", "4i", 0.3498, 0, 0.7059], ["As", "4i", 0.4252, 0, 0.3751]], "relaxed_in": "r²SCAN", "starting_structure": "a measured one from the Crystallography Open Database"}, "ground_state": {"method": "r²SCAN", "program": "our DFT code", "energy_above_hull_meV_per_atom": 0, "magnetic_order": "none"}, "notes_on_the_results": {"notes": ["Charges from +1 to −1 were calculated, in a supercell of 56 atoms whose images lie 10.4 Å apart. There, at one mean-value k-point, away from Γ, VASP relaxed eleven defect structures with PBEsol, and then, with r²SCAN, the best at each charge that the defect held. A relaxation stops, often at its first step in the second functional, once it is predicted to gain under 4 meV more in the first or 8 meV in the second, and that gain is counted. One that runs out of steps may have up to 50 meV left. The size correction (after Kumagai and Oba) uses a static permittivity of 16.5 to 18.8 by axis, from our DFT code's perturbation theory with r²SCAN. That functional gives this crystal a direct gap of only 0.40 eV, so the permittivity is a rough one, from a coarse k-mesh that avoids the points of high symmetry. Of three sites it is on the one that is lowest at a charge of −1, by 0.09 and 0.31 eV in PBEsol. Its other charges were started only there, and on another site its levels may differ.", "Aligned by the mean electrostatic potential, HSE06's valence-band top lies 0.21 eV below r²SCAN's, and its conduction-band bottom 0.11 eV above r²SCAN's, whose gap is 0.33 eV with the supercell's settings. Unless it is said below, a deep level stays put while those edges move, so its depth changes by that edge's shift.", "At a charge of −1, it has 1 As at 2.65 Å, 1 Zn at 2.67 Å and 2 Sr at 3.17 Å, where As had 1 As at 2.50 Å, 1 Zn at 2.65 Å and 2 Sr at 3.15 Å. At a charge of 0, with one unpaired electron and 41% of the atoms' spin on one Sn, it has 1 As at 2.60 Å and 1 Zn at 2.69 Å, where As had 1 As at 2.50 Å and 1 Zn at 2.65 Å. At a charge of +1, it has 1 As at 2.54 Å and 1 Zn at 2.69 Å, where As had 1 As at 2.50 Å and 1 Zn at 2.65 Å.", "Not every starting structure settled in the search for a distortion that traps a hole at a charge of −1, so a lower state at a charge of 0 may have been missed.", "The level (+1/0) lies inside r²SCAN's own valence band, and would leave the gap if it moved with that edge to HSE06's. Only the nearest neighbours are listed, so longer bonds may be left out.", "The remaining notes are on the crystal's structure and ground state.", "In r²SCAN, a gap as narrow as this crystal's is often half the real one, or less."]}, "run_times": {"this_property": ["Our DFT code, r²SCAN single point (14 atoms, 36 k-points): 15 s on 4 vCPUs (AMD EPYC).", "Our DFT code, HSE06 single point with band energies (14 atoms, 54 k-points, bands at 6 k-points): 5.1 min on 16 vCPUs (AMD EPYC).", "Our DFT code, r²SCAN single point with band energies (14 atoms, 81 k-points, bands at 4 k-points): 19 s on 4 vCPUs (AMD EPYC).", "Our DFT code, r²SCAN DFPT permittivity and Born charges with their ground state (14 atoms, 30 k-points): 3.9 min on 16 vCPUs (AMD EPYC).", "Our DFT code, r²SCAN DFPT Γ-point phonons with their ground state (14 atoms, 30 k-points): 14 min on 16 vCPUs (AMD EPYC).", "pydefect, finite-size charge corrections, 10 runs: 2 to 3 s each on 4 vCPUs (Intel Xeon), summing to 22 s.", "Its runs, timed or not, include those on the perfect crystal, and any on an element, but not those behind its hull of competing phases."]}}